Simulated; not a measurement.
{"formula": "C3H7NO5", "space_group": "P2_1/c", "property": "spin–orbit splittings at the band edges", "method": {"name": "r²SCAN with spin–orbit coupling", "program": "dft", "known_error": "In our tests on 11 semiconductors with no atom heavier than tellurium, r²SCAN's split-off energies were typically 5% under the measured ones (in Carrier and Wei, arXiv:cond-mat/0403409), while its gaps are usually too narrow, and its spin splittings have had only one test against measurement (Sakano et al., arXiv:1205.3005)."}, "notes": ["The bands, and so the gap, were made self-consistent with spin–orbit coupling, with no atom moved.", "The crystal has an inversion, which with time reversal keeps every level twofold, so no band's spins are split.", "Coordinates of k are in the reciprocal axes of the conventional cell.", "The remaining notes are on the crystal's structure and ground state.", "The gap in r²SCAN+rVV10 is typically 20 to 30% too narrow, by our tests."], "structure": {"cell": {"a": 4.078, "b": 9.04, "c": 14.17, "beta": 95.92}, "sites": [["C", "4e", -0.012, 0.2078, 0.3547], ["C", "4e", 0.1812, 0.1499, 0.844], ["C", "4e", 0.1992, 0.0689, 0.3428], ["H", "4e", 0.1337, 0.609, 0.0326], ["H", "4e", 0.2042, 0.7056, 0.2057], ["H", "4e", 0.1962, 0.2041, 0.0344], ["H", "4e", 0.2966, 0.1932, 0.1534], ["H", "4e", 0.4649, 0.6144, 0.4201], ["H", "4e", 0.4522, 0.0516, 0.7521], ["H", "4e", 0.5162, 0.1981, 0.5875], ["O", "4e", 0.152, 0.7086, 0.0591], ["O", "4e", 0.2255, 0.5229, 0.9086], ["O", "4e", 0.2205, 0.0578, 0.9072], ["O", "4e", 0.2873, 0.1399, 0.7605], ["O", "4e", 0.3188, 0.0591, 0.2641], ["N", "4e", 0.385, 0.2042, 0.0885]], "relaxed_in": "r²SCAN+rVV10", "starting_structure": "a measured one from the Crystallography Open Database"}, "values": {"r²SCAN_gap_without_the_coupling_eV": 5.29, "r²SCAN_gap_with_the_coupling_eV": 5.29, "valence_top_at": "near k = (0.5, 0, −0.33)", "conduction_bottom_at": "near k = (0.33, 0, −0.33)", "valence_spin_splitting_meV": 0, "valence_spin_splitting_coefficient_α_eV_Å": 0, "conduction_spin_splitting_meV": 0, "conduction_spin_splitting_coefficient_α_eV_Å": 0}, "ground_state": {"method": "r²SCAN+rVV10", "program": "dft", "energy_above_hull_meV_per_atom": 92, "magnetic_order": "none"}, "notes_on_the_results": {"notes": ["Without the coupling, neither edge is a threefold level that lies clear of the other bands, so no split-off energy is given.", "The remaining notes are on the crystal's structure and ground state.", "Its volume ends 7% smaller than in the measured structure from which it began. The calculation leaves out thermal and zero-point expansion."]}, "run_times": {"this_property": ["r²SCAN single point, 2 runs (64 atoms): 6 s (20 k-points) and 17 s (84 k-points) on 16 vCPUs (AMD EPYC).", "r²SCAN single point with band energies, 3 runs (64 atoms, 20 k-points): from 14 s (bands at 30 k-points) to 23 s (bands at 72 k-points) on 16 vCPUs (AMD EPYC), summing to 55 s.", "r²SCAN+SOC single point with band energies (64 atoms, 20 k-points, with a search for the band edges over many further k-points): 18 s on 16 vCPUs (AMD EPYC).", "Together these used 26 vCPU-minutes."]}}